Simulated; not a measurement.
{"material": "amorphous ZnSnO₃", "defect": "Al in place of Zn", "method": "These results are calculated by density functional theory, in the hybrid HSE06 unless a key names another functional. The film is modelled by 6 periodic cells, with no surface, which were chosen from 8 for a low energy and a wide gap. First the learned potential PET-MAD-S 1.6 quenched them from the melt at about 60 K/ps, with springs to keep hot anions from pairing. r²SCAN then aged each by keeping whichever of over 100 local disturbances lowered it, and r²SCAN+rVV10 relaxed it to zero stress. Plain r²SCAN then relaxed its atoms once more. Each site is a random Zn atom of a cell. The film only relaxes about the defect, and isn't melted or annealed with it, so an impurity that was there during growth may be bonded otherwise. Our plane-wave PAW DFT code relaxed each charge at fixed volume and spin, first in r²SCAN (500 eV) from distorted starts and from the neighbouring charges' structures, and then in HSE06 (450 eV) from the best of those, at the k-point (¼, ¼, ¼), with Γ too for the band edges. Spin–orbit coupling and zero-point motion are left out. Charged cells have Kumagai and Oba's correction, and vertical levels that of Gake et al., both in our own code, with the film's dielectric constants from perturbation theory in r²SCAN, at Γ in one to three of its cells.", "known_error": "In our tests, mostly on vacancies, H and main-group guests in oxides and nitrides, a site's thermodynamic level in HSE06 moved by 0.05 eV in VASP at the same structures (root mean square), by 0.2 in a cell four times as large, and by 0.2 with 60% more starts, which moved a mean of six sites by 0.1. Most hardly moved, and a few by 1 eV or more. Those starts moved HSE06's vertical levels by 0.4 eV, and formation energies in both HSE06 and r²SCAN by 0.2, apart from two sites in Si₃N₄. Where we compared them, HSE06's gaps of such cells lay from about 1.5 eV under measured ones (SiO₂ and AlN) to about 1 over (Nb₂O₅), so whether a level near an edge is in a real film's gap isn't settled.", "check_against_measurements": "In HSE06, eleven vertical levels in amorphous oxides were 0.9 eV from measured absorption, photoemission and detrapping energies (root mean square), which misses our bar of 0.6, though an absorption also has the attraction that these leave out. The error in a change was 1.2 eV, against 2.1 for predicting none. HSE06's thermodynamic levels in two silicate glasses failed against redox potentials in melts: under 80% of pairs were in order, and changes were worse than predicting none. A melt compensates each charge and these cells don't, and the errors follow the defect's charge, by about 1 eV for each unit.", "definitions": "A level is the Fermi level at which two relaxed charges are equal in energy, whatever barrier lies between them. A vertical level keeps the atoms of its first charge, and has no attraction between electron and hole. Each method's edges are its own highest filled and lowest empty levels of the same cell with nothing added. They can be tail states, and they and the film's own traps can lie on the miscoordinated atoms that a fast quench leaves. U is the level at which a charge gains an electron less that at which it loses one. It is given only at sites where every carrier is on or beside the defect, and the spin on the Al changes in both steps with no bond between anions made or broken, so its mean needn't be the difference of the mean levels. A carrier counts as spread if under about half of it lies in a sphere of 15 atoms' volume. So small a cell can't hold a shallow, hydrogen-like state. A state with no unpaired electron is spin-restricted. Each method has its own state of each charge, which is the lowest that it found, except that one with a spread carrier has to be 0.7 eV lower to count, and one with a carrier trapped elsewhere 0.5 eV. Charges that weren't tried can be lower, as the film itself can trap further carriers. A bond is any contact within 0.45 Å of the covalent radii's sum that no third atom bridges at over 80°. Formation energies have the Fermi level at the method's own valence edge, and exchange atoms with fcc Al and hcp Zn. They leave out what the glass itself gained, where undoing the defect shows a gain. If the Al held all the change, its formal valence would be the charge plus 2. An atom's spin or share is that in its Voronoi cell.", "charges_tried": ["+1", "0"], "site": "2 of 6", "place_angstrom": [6.1, 5.05, 0.19], "bonds_of_the_Zn_that_was_there_in_r2scan": "O at 1.99, O at 2.01, O at 2.08, O at 2.09, O at 2.32 Å", "the_host_cells_atoms_by_number_of_bonds_in_r2scan": {"O": {"3": 45, "4": 18}, "Sn": {"5": 6, "6": 15}, "Zn": {"3": 1, "4": 16, "5": 4}}, "structure_before_relaxing_made_from_the_r2scan_host": {"lattice_angstrom": [[10.832, 0.157, 0.045], [0.161, 10.828, 0.126], [0.05, 0.124, 10.786]], "positions_angstrom": {"O1": [7.28, -0.57, 0.47], "O2": [10.28, 3.53, 4.04], "O3": [2.62, 6.85, 2.33], "O4": [10.74, 2.54, 8.62], "O5": [5.34, 1.03, 0.39], "O6": [4.28, 2.23, 5.21], "O7": [0.46, 10.65, 7.97], "O8": [9.92, 6.3, 5.51], "O9": [4.39, 8.04, 4.31], "O10": [1.92, 6.47, 4.87], "O11": [2.83, 9.47, 8.55], "O12": [0.17, 2.83, 1.3], "O13": [7.66, 4.17, 1.11], "O14": [9.12, 6.74, 0.62], "O15": [7.57, 5.59, 3.53], "O16": [1.75, 1.35, 4.8], "O17": [0.41, 8.41, 3.28], "O18": [4.75, 5.29, 4.32], "O19": [4.87, 3.87, 10.19], "O20": [6.71, 4.65, 6.32], "O21": [9.94, 0.94, 10.78], "O22": [2.7, 4.18, 1.03], "O23": [7.06, 5.13, 9.09], "O24": [1.08, 6.51, 10.76], "O25": [10.76, 5.83, 2.49], "O26": [5.93, 1.9, 8.03], "O27": [9.7, 0.95, 5.51], "O28": [4.84, 3.27, 2.33], "O29": [9.82, 4.44, -0.44], "O30": [8.26, 7.7, 7.91], "O31": [2.02, 3.95, 3.64], "O32": [3.64, 6.99, 9.78], "O33": [3.99, 10.4, 5.9], "O34": [1.18, 4.23, 6.24], "O35": [2.93, 9.92, 3.08], "O36": [1.48, 7.09, 7.54], "O37": [-1.18, 8.91, 6.09], "O38": [4.21, 9.32, 0.66], "O39": [2.71, 1.56, 2.23], "O40": [9.89, 5.79, 8.17], "O41": [9.67, 9.1, 1.05], "O42": [6.54, 8.41, 2.37], "O43": [10.62, 8.41, 9.11], "O44": [4.95, 7.73, 7.36], "O45": [5.39, 0.21, 3.29], "O46": [6.78, 7.31, 10.35], "O47": [8.55, 10.86, 8.56], "O48": [5.07, 6.04, 1.7], "O49": [1.81, 4.07, 9.32], "O50": [3.94, 4.8, 7.3], "O51": [1.45, 9.39, 5.44], "O52": [8.63, 10.2, 3.62], "O53": [1.51, 9.02, 11.17], "O54": [6.7, 10.35, 6.12], "O55": [0.16, 11.2, 2.95], "O56": [2.75, 1.19, 10.45], "O57": [2.77, 1.43, 7.46], "O58": [6.71, 7.42, 5.26], "O59": [8.24, 1.8, 1.86], "O60": [7.07, 2.43, 4.32], "O61": [7.81, 2.42, 9.65], "O62": [5.51, -0.72, 8.87], "O63": [8.64, 2.92, 6.92], "Sn64": [5.4, 8.87, 5.83], "Sn65": [10.45, 10.08, 4.61], "Sn66": [9.1, 2.76, 0.29], "Sn67": [3.53, 0.73, 3.95], "Sn68": [3.55, 4.93, 2.71], "Sn69": [5.7, 10.12, 1.67], "Sn70": [0.89, 2.21, 3.1], "Sn71": [9.3, 10.88, 1.84], "Sn72": [7.09, 3.52, 8.0], "Sn73": [5.95, 6.79, 3.45], "Sn74": [2.37, 8.17, 3.92], "Sn75": [1.81, 7.9, 9.37], "Sn76": [9.7, 1.3, 7.5], "Sn77": [2.15, 10.49, 6.96], "Sn78": [0.85, 4.44, 0.28], "Sn79": [6.75, 0.69, 9.56], "Sn80": [0.47, 5.12, 4.43], "Sn81": [0.2, 7.51, 1.44], "Sn82": [3.96, 2.6, 11.47], "Sn83": [10.29, 7.51, 7.21], "Sn84": [8.54, 6.44, 9.51], "Zn85": [8.84, 2.72, 4.95], "Zn86": [5.46, 8.07, 9.18], "Zn87": [2.52, 2.88, 5.98], "Zn88": [5.37, 5.97, 6.77], "Zn89": [3.61, 4.97, 9.21], "Zn90": [3.83, 7.4, 0.88], "Zn91": [5.63, 3.63, 4.93], "Zn92": [4.76, 1.12, 6.81], "Zn93": [10.32, 10.14, 9.84], "Zn94": [1.72, 2.03, 9.06], "Zn95": [7.82, 8.21, 0.88], "Zn96": [8.82, 5.42, 2.09], "Zn97": [2.51, 5.79, 6.59], "Zn98": [2.32, 10.43, 1.28], "Zn99": [7.88, -1.35, 7.1], "Zn100": [8.05, 5.95, 5.42], "Zn101": [3.93, 10.55, 9.74], "Zn102": [11.06, 4.34, 8.01], "Zn103": [6.79, 3.03, 2.44], "Zn104": [7.26, 11.3, 4.49], "Al105": [6.1, 5.05, 0.19]}}, "gap_in_hse06_ev": 2.52, "gap_in_r2scan_ev": 1.28, "levels": [{"charges": "+1/0", "above_valence_edge_in_hse06_ev": null, "below_conduction_edge_in_hse06_ev": null, "notes_on_hse06": ["Here there is no value, as a carrier is spread over the cell at charge 0."]}], "states_in_hse06": [{"charge": "+1", "unpaired_electrons": 0, "lowest_of_the_charges_tried_at_fermi_levels": "throughout the gap", "formation_energy_in_r2scan_ev": -5.38, "correction_included_in_hse06_ev": 0.05, "bonds_of_the_added_Al": "O at 1.74, O at 1.82, O at 1.92, O at 1.95, O at 2.05 Å", "unpaired_electrons_tried_in_either_method": [0], "starts": {"HSE06": 1, "r²SCAN": 6}, "largest_force_ev_per_angstrom": 0.013, "relaxed_positions_of_atoms_that_moved_over_0.15_angstrom": {"O4": [10.6, 2.58, 8.84], "O7": [0.51, 10.81, 8.01], "O12": [0.36, 2.72, 1.19], "O13": [7.3, 4.43, 1.04], "O15": [7.66, 5.71, 3.45], "O19": [4.87, 4.12, 10.33], "O21": [10.11, 0.76, 10.8], "O29": [9.74, 4.5, -0.15], "O41": [9.63, 9.09, 1.2], "O46": [6.62, 7.1, 10.41], "O59": [8.4, 1.94, 1.6], "O60": [7.15, 2.43, 4.15], "Sn66": [9.46, 2.56, -0.03], "Zn91": [5.69, 3.58, 4.79], "Zn96": [8.78, 5.37, 1.89], "Zn103": [6.85, 3.01, 2.24], "Al105": [6.03, 5.21, 0.15]}}, {"charge": "0", "unpaired_electrons": 1, "carriers": "some spread over the cell", "bonds_of_the_added_Al": "O at 1.74, O at 1.82, O at 1.92, O at 1.95, O at 2.04 Å", "atoms_with_most_spin": [{"atom": "Sn69", "spin": 0.02, "from_the_added_atom_angstrom": 5.2, "bonds": "O at 1.97, O at 1.97, O at 2.02, O at 2.05, O at 2.11 Å"}], "unpaired_electrons_tried_in_either_method": [1], "starts": {"HSE06": 2, "r²SCAN": 11}, "largest_force_ev_per_angstrom": 0.01, "relaxed_positions_of_atoms_that_moved_over_0.15_angstrom": {"O4": [10.61, 2.58, 8.84], "O7": [0.51, 10.81, 8.01], "O12": [0.35, 2.72, 1.18], "O13": [7.3, 4.43, 1.03], "O15": [7.66, 5.7, 3.45], "O19": [4.88, 4.12, 10.33], "O21": [10.12, 0.77, 10.8], "O29": [9.74, 4.5, -0.15], "O46": [6.62, 7.1, 10.41], "O59": [8.4, 1.95, 1.59], "O60": [7.15, 2.43, 4.15], "Sn66": [9.46, 2.56, -0.04], "Sn78": [0.84, 4.53, 0.4], "Zn91": [5.69, 3.58, 4.79], "Zn96": [8.78, 5.37, 1.89], "Zn103": [6.85, 3.02, 2.24], "Al105": [6.03, 5.21, 0.15]}}]}